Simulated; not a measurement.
{"film": "amorphous In–Ga–Zn oxide (In:Ga:Zn = 3:2:1)", "defect": "one H in an oxygen vacancy", "method": "Plane-wave PAW DFT in VASP 6.6.1, with the potentials In_d, Ga_d_GW, Zn, O and H, at 450 eV, in a periodic amorphous cell of about 72 metal atoms, made self-consistent at the one k-point (¼, ¼, ¼). Each run begins with a rough one in PBEsol, which in a charged cell gives a BRMIX warning, as it starts from neutral atoms. Every run is a single point at a structure that r²SCAN relaxed in our DFT code, in a cell that a learned potential had quenched. A defect's structure is a minimum from a search about one site. It needn't be the lowest there, nor its charge the stable one. The cell has one defect for about 100 O, and a uniform background cancels any charge. Its O are matched to the perfect film's by the least movement, which also names any vacant site, and a distance from the defect is from the nearest of that site and its H. r²SCAN and LAK are meta-GGAs, and HSE06 is a screened hybrid. A shift is a core electron's binding energy, as XPS sees it, less its element's mean in the perfect cell. An initial-state shift has no hole, and is that of the depth of r²SCAN's 1s level, for the metals too. A shift with the hole comes from the cost in total energy of taking an electron from one atom's O 1s, In 3d, Ga 2p or Zn 2p shell and out of the cell, while the valence electrons relax, without spin, and the atoms and the other core electrons are held. That cost less the 1s level's depth is set against its mean over eight O, or two atoms of that metal, drawn at random from the perfect cell, and the difference is added to the initial-state shift. A defect's cell is aligned with the perfect one on the levels of the half of the atoms that lie furthest from the defect. The atoms described are any hydroxyl's O, the nearest metal to any H on metal and, where electrons are trapped, the nearby metal or pair of metals whose spheres gain most s electrons in r²SCAN. Beside an H, those must also match the metals that hold the electrons in our DFT code. If that leaves no O or no metal, the most changed one is added, which is that within 4 Å whose 1s level the defect moves most, up or down. In, Ga and Zn count as bonded to O within 2.65, 2.35 and 2.5 Å, and to H within 2.45, 2.2 and 2.25, and H to O within 1.3.", "film's_making": "The film is modelled by 8 cubic, periodic and stoichiometric cells of 174 atoms, with no surface and no hydrogen of their own. A learned potential cooled each from a melt, at 10 K/ps from 1,900 to 700 K, at no pressure. r²SCAN relaxed the cells to zero pressure, though a cube keeps a shear stress of about 1 GPa, and aged them: it put a vacancy (neutral, and +2) or a proton at each O, or a hydride beside each metal atom, relaxed, undid that and relaxed again, and kept any form that was over 0.04 eV lower with no O–O or metal–metal bond. A wider search can still find lower ones. A sputtered or ALD film isn't made so, and its structure may differ.", "known_errors": "An initial-state shift can have the wrong sign beside a defect: in our first 450 or so defects, r²SCAN's hole added 0.4 to 1.0 eV at a hydroxyl, and took 0.3 to 1.0 eV from a metal with trapped electrons, 0.2 ± 0.1 from a hydride's metal and 0.1 ± 0.2 from an O beside a vacancy. Beside a charged defect that was alone, with no free carriers, the shifts would be roughly 0.2 eV higher for each positive charge and lower for each negative one, which can be 100% of them, and that isn't added. The few drawn atoms leave the zero of the shifts with a hole unsure by about 0.04 eV, or 8% of a shift of 0.5 eV. In five defects' cells, a cutoff of 600 eV or four k-points moved r²SCAN's shifts by at most 0.01 eV, or 2% of their mean size. Between gases, such shifts were within about 5% of those of PySCF with all electrons, though each metal had only two or three gases. No larger cell was tried, and no second code has repeated a film.", "lab_check": "Against hydroxyls' measured O 1s shifts in eight crystalline hydroxides and oxyhydroxides, r²SCAN's were 14% (0.16 eV) off on average, mostly too small, which passes our bar of 25%. LAK's and HSE06's were 12% off. In amorphous InGaZnO₄, ZnGa₂O₄ and ZnAl₂O₄, seven separations of O 1s from a metal's line, less the same in that metal's own oxide, were 92% (0.23 eV) off in r²SCAN, which misses that bar, though the sources themselves scatter by 0.1 to 0.3 eV. The shifts of metal–metal bonds in GaSe and InSe had the right sign and were 33% too small, but are too few for a test. No shift at a vacancy or a hydride was checked.", "series": "XPS shifts: single H atoms in oxygen vacancies in amorphous In–Ga–Zn oxide (In:Ga:Zn = 3:2:1)", "cell": {"name": "cell 5, site 117", "atoms_with_no_defect": "In36 Ga24 Zn12 O102", "side_Å": 12.98, "film's_density_g/cm³": 6.15}, "charge": "−1", "hydrogen_is": "H on metal", "metals_about_the_vacant_site_in_the_perfect_film": "In2GaZn", "atoms_within_4_Å_of_the_defect_or_described_below,_by_their_numbers_in_this_cell,_xyz_in_Å": "the vacant site: -0.21 0.33 0.55; H 173: 0.00 0.00 0.00; Ga 47: -0.86 -1.38 0.13; Zn 70: -1.65 1.44 -0.52; O 101: -0.34 2.55 0.54; In 35: 1.55 1.67 0.82; In 0: -0.81 -0.40 2.79; O 83: -1.99 -0.25 -1.43; O 113: 0.18 -1.91 1.63; O 85: -2.29 -1.01 1.39; O 105: 0.63 0.66 -2.66; O 76: 0.96 0.54 3.10; O 147: 2.78 0.05 0.88; O 172: 1.27 -2.26 -1.78; Ga 43: -1.00 -0.14 -3.03; O 91: -1.31 -2.93 -0.72; Ga 37: 1.87 -0.72 -2.62; O 171: -3.16 1.90 0.66; O 102: -2.37 1.15 3.13; In 34: -2.10 3.01 2.07; O 133: -1.50 2.69 -2.06; Ga 45: -3.68 0.32 1.95; O 145: 2.62 2.64 -0.73; O 162: 1.96 2.95 2.54; Zn 62: 0.38 2.68 -2.92; In 5: 2.90 -0.44 2.95", "about_this_form": ["A wider search in r²SCAN has since found a lower form at this site and charge.", "In r²SCAN this form's highest filled level lies over the conduction edge or within 0.3 eV of it, so in a larger cell the band may take its electrons.", "Its H is bonded as at charge +1, and metals nearby trap the two further electrons. Except in Ga-rich films with no In, such forms nearly always lie over their site's form at +1 in HSE06, even with the Fermi level at the conduction edge."], "atoms": [{"line": "O 1s of atom 113", "is": "the most changed O within 4 Å", "neighbours_(and_how_many_O_each_metal_has)": "Ga at 1.91 Å (4 O), In at 2.05 Å (5 O), In at 2.14 Å (5 O)", "from_the_defect_Å": 2.52, "in_the_perfect_film": "Ga at 2.02 Å (5 O), In at 2.09 Å (5 O), In at 2.12 Å (4 O), In at 2.35 Å (6 O)", "moved_from_there_Å": 0.09, "initial-state_shift_in_r²SCAN_eV": -0.75, "of_which_the_change_from_the_perfect_film_eV": -0.67, "shift_with_the_hole_eV": {"r²SCAN": -0.78, "LAK": -0.78, "HSE06": -0.8}}, {"line": "Ga 2p of atom 47", "is": "the nearest metal to an H on metal", "neighbours": "O at 1.83, 1.91, 1.94 and 2.23 Å; H at 1.63 Å; nearest metal In at 2.84 Å", "from_the_defect_Å": 1.63, "in_the_perfect_film": "O at 1.83, 1.90, 1.94, 2.02 and 2.08 Å; nearest metal In at 2.80 Å", "moved_from_there_Å": 0.09, "initial-state_shift_in_r²SCAN_eV": -0.08, "of_which_the_change_from_the_perfect_film_eV": -0.19, "shift_with_the_hole_eV": {"r²SCAN": -0.27, "LAK": -0.26, "HSE06": -0.28}}, {"line": "In 3d of atom 5", "is": "a metal with a share of the trapped electrons", "neighbours": "O at 2.08, 2.13 and 2.18 Å; nearest metal In at 2.95 Å", "from_the_defect_Å": 4.0, "in_the_perfect_film": "O at 2.04, 2.08, 2.10 and 2.12 Å; nearest metal In at 3.15 Å", "moved_from_there_Å": 1.26, "s_electrons_gained_in_r²SCAN": 0.17, "initial-state_shift_in_r²SCAN_eV": 0.18, "of_which_the_change_from_the_perfect_film_eV": -0.06, "shift_with_the_hole_eV": {"r²SCAN": -0.8, "LAK": -0.87, "HSE06": -0.92}}], "other_atoms_within_4_Å": {"columns": "the atom (and its neighbours), its distance from the defect in Å, its initial-state shift in r²SCAN, and the change in that from the perfect film, in eV", "rows": ["Zn 70 (4 O and 1 H, was 5 O) 2.11 0.21 0.39", "O 101 (In3Zn, was In3Zn2) 2.22 0.10 0.53", "In 35 (5 O and 1 H, was 5 O) 2.22 0.24 0.25", "In 0 (5 O, was 6 O) 2.43 -0.25 0.13", "O 83 (InGa2Zn) 2.46 0.38 -0.04", "O 85 (In2Ga2) 2.62 -0.17 -0.03", "O 105 (Ga2Zn) 2.81 0.31 0.01", "O 76 (In4, was In3) 2.81 0.42 0.46", "O 147 (In3) 2.91 -0.42 -0.30", "O 172 (InGa2) 3.15 -0.21 -0.02", "Ga 43 (4 O) 3.19 0.07 0.01", "O 91 (Ga2Zn) 3.29 -0.10 -0.07", "Ga 37 (4 O) 3.31 -0.04 0.00", "O 171 (In2GaZn) 3.35 -0.22 0.03", "O 102 (In2GaZn) 3.47 -0.20 -0.12", "In 34 (6 O) 3.62 -0.35 -0.03", "O 133 (In2Zn2) 3.71 0.03 -0.02", "Ga 45 (6 O) 3.74 -0.26 -0.13", "O 145 (In2Ga) 3.79 -0.08 -0.04", "O 162 (In2GaZn) 3.94 0.21 -0.01", "Zn 62 (4 O) 3.99 0.20 0.05"]}, "initial-state_shifts_in_r²SCAN_of_the_cell's_101_O": {"mean_change_from_the_perfect_film_of_the_14_within_4_Å_eV": -0.02, "greatest_eV": {"here": 0.67, "at_the_same_sites_in_the_perfect_film": 0.63}, "number_over_+0.8_eV": {"here": 0, "at_the_same_sites_in_the_perfect_film": 0}}, "rough_addition_to_the_shifts_beside_the_defect_if_it_were_alone,_with_no_background_or_free_carriers,_as_a_point_charge_in_the_film's_calculated_static_permittivity_eV": -0.19, "mean_seconds_for_one_hole_on_16_vCPUs,_with_the_last_two_starting_from_r²SCAN's_orbitals": {"the start in PBEsol": 260, "r²SCAN": 449, "LAK": 558, "HSE06": 2976}, "run_times": ["r²SCAN ground state, with core levels and field gradients, in VASP, 2 runs (174 atoms): 596 to 697 s each on 16 vCPUs (AMD EPYC, Intel Xeon).", "single points with a core hole in r²SCAN, then LAK, then HSE06, in VASP, 3 runs (174 atoms): 3,035 to 5,486 s each on 16 vCPUs (AMD EPYC, Intel Xeon).", "LAK ground state, with core levels and field gradients, in VASP (174 atoms): 1,005 s on 16 vCPUs (AMD EPYC).", "HSE06 ground state, with core levels and field gradients, in VASP (174 atoms): 4,202 s on 16 vCPUs (AMD EPYC)."]}